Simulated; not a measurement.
{"formula": "Sc3Zr3FeTe2", "space_group": "P-62m", "property": "electric field gradients and quadrupole couplings", "method": {"name": "r²SCAN", "program": "dft", "known_error": "In our tests on 74 crystals, none a known magnet or with a U, 83 quadrupole couplings lay typically 10% from the measured ones, but small ones can be far off, and in four salts with nearly degenerate d orbitals Fe's Mössbauer splittings were mostly 1.6 to 3 times too large."}, "notes": ["The gradients are for atoms at rest. Vzz is the tensor's principal value of largest size. A coupling is the size of eQVzz/h, for the isotope's tabulated quadrupole moment Q (Stone, IAEA, INDC(NDS)-0833, 2021).", "Spin–orbit coupling is left out, which can move the gradients at and beside Te. In our tests it moved some heavy elements' by next to nothing, and Bi's in Bi₂Se₃ by over half.", "The remaining notes are on the crystal's structure and ground state.", "A non-collinear magnetic order, of which none was calculated, may be lower.", "r²SCAN can give a metal moments that are too large, or that the real one lacks, and can choose the wrong order."], "caution": "Some of these results are doubtful; see the notes after them.", "structure": {"cell": {"a": 7.791, "c": 3.731}, "sites": [["Sc", "3f", 0.396, 0, 0], ["Zr", "3g", 0.7629, 0, 0.5], ["Fe", "1a", 0, 0, 0], ["Te", "2d", "1/3", "2/3", 0.5]], "relaxed_in": "r²SCAN", "starting_structure": "a calculated one from the Open Quantum Materials Database"}, "values": {"sites": {"Sc": {"Vzz_1e21_V_per_m2": -3.63, "asymmetry": 0.47, "Vzz_axis": "at right angles to c (towards a neighbouring Fe)", "isotope": "45Sc", "quadrupole_coupling_size_MHz": 19.3, "highest_NQR_line_MHz": 4.04}, "Zr": {"Vzz_1e21_V_per_m2": -5.15, "asymmetry": 0.31, "isotope": "91Zr", "quadrupole_coupling_size_MHz": 21.9, "highest_NQR_line_MHz": 6.46}, "Fe": {"Vzz_1e21_V_per_m2": 1.4, "asymmetry": 0.0}, "Te": {"Vzz_1e21_V_per_m2": -9.34, "asymmetry": 0.0}}}, "ground_state": {"method": "r²SCAN", "program": "dft", "energy_above_hull_meV_per_atom": 35, "magnetic_order": "antiferromagnetic"}, "notes_on_the_results": {"notes": ["At Zr, Fe and Te, a coarser mesh of k-points may change the gradient by up to a quarter, or by 0.04 × 10²¹ V/m² where it is small.", "The gradients are those of the magnetic state, whose order, uneven filling of the orbitals or slight distortion can give a site a gradient or an asymmetry that the structure's symmetry forbids. Where it makes a site's atoms differ, the largest is given. Vzz runs from −5.15 to −4.23 at Zr. An NQR line leaves out the hyperfine field of that order, which would split it.", "The remaining notes are on the crystal's structure and ground state.", "In its magnetic order, a distortion shifts atoms by up to 0.04 Å, which is averaged out in the structure that is given."]}, "run_times": {"this_property": ["r²SCAN single point with electric field gradients, 2 runs (36 atoms, spin-polarised): 96 s (81 k-points) and 3.4 min (196 k-points) on 16 vCPUs (AMD EPYC)."]}}